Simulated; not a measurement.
{"fragment": "HI", "formula": "HI", "face": "CoAl(110)", "about": "Part of a network of reactions for the thermal atomic layer deposition of CoAl on itself. The slab was cut from the crystal at rev-vdW-DF2's lattice (a = 2.839 Å), and is 6.2 Å thick, with its lowest 50% of atoms held and Al and Co outermost. It's the face that NiAl and RhAl have lowest in rev-vdW-DF2, and its surface energy is 5% above that of CoAl's own lowest, (210), at the middle of the film's range of chemical potentials. In rev-vdW-DF2's tests of this slab with Cl, CO and an adatom, a finer k-mesh than the energies' moved an energy of adsorption by up to 0.02 eV (0.8%), a wider cell (where the site was the same) by 0.006 eV (0.3%), and more held layers by 0.04 eV (1.9%), where the percentages are of those energies' mean size. The clean slab has no moment in rev-vdW-DF2, but r²SCAN+rVV10 has a magnetic state that is 41 meV an atom lower, which isn't used.", "method": "Plane-wave PAW DFT. rev-vdW-DF2 made the structures and vibrations, from starts that learned potentials proposed, and r²SCAN+rVV10, optB88-vdW and RPBE are single points on those structures. optB88-vdW is close kin to rev-vdW-DF2, so their agreement shows little, and RPBE has no dispersion, so it binds large fragments too weakly. A star marks what is adsorbed. Each fragment is alone in its cell on a clean face, where a film that grows is crowded and rough. Energies are electronic, with no zero-point energy unless they say so. The slab is Al32Co32, with its lowest 32 atoms held, in a cell of 0.91 nm² by 25 Å, with a dipole correction. Its k-mesh is 2×2 shifted for structures and 3×3 shifted for energies, which are extrapolated from a Gaussian smearing of 0.2 eV. Each energy had a search for lower electronic states. rev-vdW-DF2's also tested for a magnet, and the other methods have spin only where it found one. Free molecules and solids were relaxed in rev-vdW-DF2 too, in cells and meshes of their own, and each method has one cutoff for them and the slab. Atoms count as bonded within 1.22 times the sum of their covalent radii plus 0.1 Å, and hollows of different stacking aren't told apart. Wavenumbers are with the slab held still, so by the reduced mass the stretch of a bond to one of its atoms is too low, by up to about half where that atom is much the lighter.", "search": "The learned potential PET-MAD relaxed 32 starts, which were made by docking it at random sites. It then tried 16 changes to the lowest. Another learned potential relaxed 48 more starts. DFT relaxed 4 of the proposed structures.", "known_errors": ["Against 9 binding energies of H, O and small molecules on Ru, Rh and Ir, derived from measurements, the mean absolute error was 0.33 eV (29% of the mean size) in rev-vdW-DF2, 0.49 (43%) in r²SCAN+rVV10, 0.33 (29%) in optB88-vdW and 0.29 (25%) in RPBE. In rev-vdW-DF2, all of them were too strong. RPBE's error is mostly that of NH₃ and two alkanes, which it binds too weakly or not at all. In rev-vdW-DF2, 7 differences between them of over 0.2 eV (0.61 on average) were 25% off, and 100% had the right sign. So rev-vdW-DF2 missed our pass mark (0.2 eV and 25%, with differences under 50% off and 85% right in sign). Trends between faces are barely tested. No measured case had a halogen, a precursor or a large ligand, or was on Mo or a compound.", "A random 75 early fragments were searched again, about three times as hard and from another seed. In rev-vdW-DF2 that found a state over 0.1 eV lower (3% of a mean formation energy) in 6 of them, by at most 0.8 eV. The larger ones among them had had about 50 to 65 starts on PET-MAD, where later ones have 112."], "first_starts_that_became_something_else_on_PET-MAD": {"H* + I*": 23}, "adsorption_energy_eV": {"reaction": "HI(g) → HI*", "rev-vdW-DF2": -0.66, "r²SCAN+rVV10": -0.77, "optB88-vdW": -0.63, "RPBE": -0.14, "range": "0.63 eV, 115% of their mean size (0.14 eV without RPBE)", "signs": "agree"}, "desorption": {"about": "Whole, by detailed balance with an ideal gas, assuming that every collision sticks with no barrier, on 15 sites a nm². It may react sooner. The adsorbate's atoms vibrate harmonically on a rigid slab, with imaginary modes and those under 50 cm⁻¹ raised to that, which understates the entropy of what is loosely bound.", "°C": [200, 300, 400], "rev-vdW-DF2_zero_point_change_on_adsorbing_eV": 0.03, "free_energy_of_adsorption_at_10_Pa_eV": {"rev-vdW-DF2": [0.42, 0.63, 0.85], "r²SCAN+rVV10": [0.31, 0.53, 0.74], "optB88-vdW": [0.44, 0.66, 0.87]}, "log10_rate_constant_per_s": {"rev-vdW-DF2": [8.3, 9.4, 10.1], "r²SCAN+rVV10": [7.2, 8.4, 9.3], "optB88-vdW": [8.6, 9.6, 10.3], "range": [1.4, 1.2, 1.0]}, "unbound_at_this_structure_or_too_weakly_bound_for_a_rate_in": ["RPBE"]}, "in_rev-vdW-DF2": {"bonded": "I to 1 Co", "bonds_to_the_slab_Å": {"I1–Co(s)": [2.55]}, "own_bonds_Å": {"I1–H2": 1.67}, "bader_charge_e": 0.05, "bader_charges_e": {"I1": 0.13, "H2": -0.08}, "work_function_eV": {"clean": 5.0, "with_it": 4.42}, "d_band_centre_of_the_bonded_atoms_when_clean_eV": -0.72, "largest_move_of_a_slab_atom_Å": 0.14, "wavenumbers_cm-1": "27 40 98 161 462 1908", "structure_Å": "I1 0.00 0.00 2.48; H2 0.89 1.26 3.13; Co(s) 0.14 0.19 -0.06"}, "run_times": ["a search for a fragment's poses with the learned potential PET-MAD (66 atoms): 158 s on 16 vCPUs (AMD EPYC).", "relaxations with a learned potential, and not DFT (66 atoms): 9 s on one shared H100.", "rev-vdW-DF2 relaxation of a slab, 5 runs (64 to 66 atoms): 17 to 172 s each on 16 vCPUs (AMD EPYC).", "rev-vdW-DF2 single point on a slab, with a search for lower electronic states, 3 runs (64 to 66 atoms): 11 to 506 s each on 16 vCPUs (AMD EPYC).", "r²SCAN+rVV10 single point on a slab, with a search for lower electronic states, 2 runs (64 to 66 atoms): 66 to 102 s each on 16 vCPUs (AMD EPYC).", "optB88-vdW single point on a slab, with a search for lower electronic states, 2 runs (64 to 66 atoms): 23 to 63 s each on 16 vCPUs (AMD EPYC).", "RPBE single point on a slab, with a search for lower electronic states, 2 runs (64 to 66 atoms): 18 to 39 s each on 16 vCPUs (AMD EPYC).", "rev-vdW-DF2 force constants of an adsorbate by finite differences in the DFT code (66 atoms): 163 s on 16 vCPUs (AMD EPYC)."]}